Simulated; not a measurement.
{"property": "core-level binding energies and their shifts (XPS)", "surface": "α-quartz SiO₂(0001) with 9.7 geminal silanols per nm²", "species": "NH (imidogen), after a reaction on the surface. It has become H2NO (with OH from the slab, bonded to the surface's Si). Within the slab 1 Si–O bond opened.", "structure_from": "r²SCAN+rVV10 in our DFT code relaxed it, after a search with a learned potential. That search was for the whole adsorbate and met this product on the way, so other products may lie lower, and the barrier to it wasn't calculated. In that functional it lies at -1.31 eV from the clean slab and the free adsorbate.", "series": ["Core levels of the products of the adsorption of NHx on α-quartz SiO₂(0001) with 9.7 geminal silanols per nm², changing the number of H", "Core levels of the products of the adsorption of NH on hydroxylated SiO₂, changing its form and face"], "slab": "The slab was cut from the bulk crystal, with five planes of Si. Its lowest layers are held at the bulk's places, and their cut bonds are capped with OH. Its top was annealed with the learned potential PET-MAD-S 1.6, and r²SCAN+rVV10 then chose among several forms. Here its cell has 35 Si, 84 O, 29 H and N in all, on 1.44 nm², which makes 0.70 of the added species per nm².", "definition": "A binding energy is the energy that takes one electron out of that atom's core shell, with the other electrons relaxed and the nuclei held, as in the main line of an X-ray photoelectron spectrum (XPS). It counts from the clean face's vacuum level, with the substrate's own lines held where they are on the clean face, as spectra are aligned in practice. A measured spectrum counts from the sample's Fermi level, and so lies several eV lower, so it's the distances between the lines here, the substrate's included, that compare with one. A shift is this line less the other, so that a positive one is a higher binding energy. Its initial-state part is the change in the depth of the shell's Kohn–Sham level without a hole, and its final-state part is the rest, which is negative where the hole is better screened. Satellites, multiplets and vibrations are left out.", "method": "Plane-wave PAW DFT in VASP 6.6.1, in r²SCAN, HSE06 and PBEsol, all on that one structure, with a cutoff of 450 eV, real-space projectors, Gaussian smearing of 0.05 eV, the Γ point, and the Coulomb kernel cut off across the vacuum. The PAW files are Si_GW, O, H and N_GW. Each energy is the difference of two self-consistent total energies, with and without the hole (ΔSCF). The hole is spherical and has no spin, and the rest of the core is frozen. The runs have no spin. The electron leaves the slab. Our own classical correction turns the thin slab, with a hole in every cell, into a thick solid with one hole. It treats the hole as a charge in a layered dielectric (after Komsa and Pasquarello, Phys. Rev. Lett. 110, 095505, 2013), whose permittivity is the slab's own answer to a field in r²SCAN. With a hole the bands' fillings are held, with few or no empty bands, so VASP's warnings of too few bands and of their order are expected. The energy is minimised until a step gains under 3 meV, or for at most 16 steps (twice, if those still gain over 30), in PBEsol from the ground state's orbitals, and then in each other functional from the last one's. That aims at the state which grows out of the ground state, though where the hole pulls an empty level down, electrons can drift into it. Charges are Bader's, from critic2, and count the hole's own. They're only a rough guide to a shift, since a hole makes its atom's basin swell, and the border between two atoms of one element moves easily. So a species' gain of Bader electrons overstates what the hole draws from the slab, most of all where its atom is bonded to the surface. A bond here is a distance within about 0.4 Å of the sum of two covalent radii.", "scale": "The calculation gives only differences, so each functional is made to match one measured line of each element, which no shift depends on: N 1s at 405.52 eV in NH3 gas (as given by Jana and Herbert, 2023); Si 2p3/2 at 107.1 eV in SiH4 gas (our estimate from the 107.3 eV that Ozaki et al., 2016 give for Si 2p, which we take for the doublet's centre); O 1s at 539.9 eV in H2O gas (as given by Ozaki et al., 2016).", "known_errors": "Our lab check was on OH, water and small molecules on oxides, half of them on TiO₂. r²SCAN missed 14 measured shifts between two lines of one element in one sample by 0.30 eV on average, or 11% of their mean size (HSE06 by 0.31 eV and PBEsol by 0.29 eV), and by 1.1 at most, and had the right sign in 14 of the 14 of 0.2 eV or more. It missed 4 distances between lines of unlike elements by 0.34 eV on average, or 0.16% (HSE06 by 0.26 eV and PBEsol by 0.53 eV), and by 0.5 at most. That met our own marks. It had no case like this one, with such a species on this sort of substrate, so these values' errors may be larger. On the molecules by which we chose the PAW files, r²SCAN's shifts differed on average from those of all-electron PySCF, whose whole core relaxes, by 0.04 eV for N (1%; 8 molecules; 0.02 eV in the final-state part alone), 0.18 eV for Si (7%; 6 molecules; 0.11 eV in the final-state part alone) and 0.03 eV for O (2%; 8 molecules; 0.05 eV in the final-state part alone). In tests on a few insulators and semiconductors, a line moved by 0.03 eV on average and 0.16 at most with the holes twice as far apart, at the same coverage (21 holes, in PBEsol); by 0.03 eV on average and 0.10 at most with a thicker slab (9 holes, in PBEsol); by 0.01 eV on average and 0.08 at most with a finer k-mesh (15 holes, in PBEsol); by 0.03 eV on average and 0.13 at most with a cutoff of 600 eV and exact projectors (9 holes, in r²SCAN). Between our thin slabs of one compound, the distance of the substrate's own lines from each other varies by up to about 0.4 eV (0.7 in SrTiO₃). No shift of a surface species from a free molecule was checked against measurements, and such a one also has the error of the face's vacuum level. The lines are for this coverage, and include the field of the species in the other cells. In three PBEsol tests outside metals, a quarter of the coverage moved a line by 0.14 to 0.37 eV, or 14 to 27% of the species' change to the vacuum level. A line also depends on its structure: bonds 0.02 Å shorter moved one molecule's Hf 4f by 0.22 eV.", "substrate": {"about": "Its own lines are of a hole on one atom near the clean slab's middle, which is only 5 Å under its outermost atoms, moved by their initial-state shifts to the mean of that element's atoms there.", "binding_energy_eV": {"Si 2p3/2": {"r²SCAN": 108.69, "HSE06": 108.74, "PBEsol": 108.44}, "O 1s": {"r²SCAN": 538.0, "HSE06": 537.98, "PBEsol": 537.98}}, "electronic_permittivity_in_the_slab's_middle_in_r²SCAN": 2.4, "change_of_the_vacuum_level_from_the_clean_face's_in_r²SCAN_eV": -0.2}, "lines": [{"line": "N 1s", "atom": "N1", "which_is": "N in NH, bonded to H, and to O and Si of the surface", "atoms_like_it_with_itself": 1, "bond_lengths_ang": {"H": [1.01], "surface O": [1.42], "surface Si": [1.7]}, "height_over_the_clean_face's_outermost_heavy_atom_ang": 0.5, "binding_energy_eV": {"r²SCAN": 405.74, "HSE06": 405.81, "PBEsol": 405.77}, "shifts": [{"from": "free NH3's N bonded to 3 H", "eV": {"r²SCAN": 0.22, "HSE06": 0.29, "PBEsol": 0.25}, "initial-state_part_in_r²SCAN_eV": 2.16, "final-state_part_in_r²SCAN_eV": -1.94}], "in_r²SCAN": {"bader_charge_without_and_with_the_hole_e": [-1.03, -0.9], "species'_gain_of_bader_electrons_with_the_hole": 0.59, "correction_for_the_hole's_images_already_included_eV": 2.39}}, {"line": "Si 2p3/2", "atom": "Si2", "which_is": "surface Si bonded to 3 O, and to N of the species", "atoms_like_it_with_itself": 1, "bond_lengths_ang": {"O": [1.62, 1.62, 1.63], "species N": [1.7]}, "height_over_the_clean_face's_outermost_heavy_atom_ang": -1.0, "binding_energy_eV": {"r²SCAN": 108.35, "HSE06": 108.41, "PBEsol": 108.13}, "shifts": [{"from": "the substrate's own line", "eV": {"r²SCAN": -0.34, "HSE06": -0.33, "PBEsol": -0.31}, "initial-state_part_in_r²SCAN_eV": -0.39, "final-state_part_in_r²SCAN_eV": 0.05}], "in_r²SCAN": {"bader_charge_without_and_with_the_hole_e": [3.19, 3.38], "correction_for_the_hole's_images_already_included_eV": 2.28}}, {"line": "O 1s", "atom": "O3", "which_is": "surface O bonded to H, and to N of the species", "atoms_like_it_with_itself": 1, "bond_lengths_ang": {"H": [0.98], "species N": [1.42]}, "hydrogen_bonds": ["donated to O, 1.78 Å from the H", "accepted from O, 1.66 Å from the H"], "height_over_the_clean_face's_outermost_heavy_atom_ang": 0.5, "binding_energy_eV": {"r²SCAN": 539.24, "HSE06": 539.29, "PBEsol": 539.26}, "shifts": [{"from": "the substrate's own line", "eV": {"r²SCAN": 1.24, "HSE06": 1.31, "PBEsol": 1.28}, "initial-state_part_in_r²SCAN_eV": 0.92, "final-state_part_in_r²SCAN_eV": 0.32}], "in_r²SCAN": {"bader_charge_without_and_with_the_hole_e": [-0.89, -0.57], "correction_for_the_hole's_images_already_included_eV": 2.39}}], "agreement_of_the_functionals": {"shifts_whose_sign_they_agree_on": 3, "shifts_whose_sign_they_disagree_on": 0, "their_mean_span": "0.05 eV, or 9% of the shifts' mean size"}, "clean_face's_top_atoms'_binding_energies_in_r²SCAN_eV": ["O bonded to H and Si, 0.3 Å deep: 538.32", "Si bonded to 4 O, 1.0 Å deep: 108.69", "O bonded to 2 Si, 1.5 Å deep: 538.17", "O bonded to 2 Si, 2.3 Å deep: 538.12", "Si bonded to 4 O, 2.8 Å deep: 108.73"], "structure": {"about": "In Å, with z along the outward normal. The atoms with lines are numbered, and the rest of the species and the slab's nearest atoms follow.", "cell_ang": [[12.878, 0.0, 0.0], [-6.439, 11.153, 0.0], [0.0, 0.0, 21.0]], "atoms": ["N1 0.00 0.00 0.00", "Si2 0.83 -0.41 -1.43", "O3 -0.87 1.12 0.03", "H 0.40 -0.13 0.92", "H -1.75 0.74 -0.18", "O 1.95 0.64 -1.97", "O 1.71 -1.69 -0.98", "O -0.24 -0.56 -2.65", "H -0.12 2.52 -0.45", "H 1.27 -2.52 -0.68", "O 0.43 3.28 -0.77", "O -3.33 0.14 -0.75", "H 3.45 -1.19 -0.51", "O -2.74 2.27 -1.96", "Si -1.29 -1.65 -3.22", "Si 2.35 1.49 -3.28", "O -1.76 -2.53 -1.95", "H -3.70 -0.76 -0.60", "Si -4.02 1.39 -1.50", "O 2.02 -2.59 -3.93", "O 1.05 2.18 -3.92"]}, "run_times": ["the ground state of a slab in VASP, in PBEsol and then r²SCAN and then HSE06, with its answer to a field (149 atoms): 2,347 s on 16 vCPUs (AMD EPYC).", "a core hole of a slab in VASP, in PBEsol and then r²SCAN and then HSE06, 3 runs (149 atoms): 960 to 1,095 s each on 16 vCPUs (AMD EPYC)."]}